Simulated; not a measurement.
{"reaction": "Ir(iPr-amd)(chd) + H2 → IrH(chd) + HiPr-amd", "what": "Exchange of iPr-amd in (1,3-cyclohexadiene)(N,N'-diisopropylacetamidinato)iridium with H2, in the gas", "ligands": {"iPr-amd": "N,N'-diisopropylacetamidinato", "chd": "1,3-cyclohexadiene"}, "about": "Each species is calculated as one uncharged molecule in vacuum, in its lowest form found, whatever its form in a real solid, liquid or vapour. Molecules are chosen to fill series, and some have never been made.", "series": ["Exchange of X in Ir(chd)X with H2, in the gas"], "method": {"program": "The DFT code, in Gaussian basis sets, with all electrons and scalar relativity (X2C).", "structures": "Shapes, conformers and spins were searched with the learned potential OrbMol-v2. The lowest few of each spin were then relaxed in PBE0-D3(BJ), which also gave the harmonic vibrations. That used x2c-TZVPPall on C and H, and the energies' basis on other atoms.", "energies": "Single points on those structures, each with a search for lower electronic states, in x2c-TZVPPall (quadruple zeta from K on) with added diffuse functions, and with no counterpoise correction. Open shells are unrestricted, and so is a singlet where that lowers it. Each species has the spin that is lowest in ωB97M-V, which is the main method. ωB97M(2) is a double hybrid. Its second-order term can fail badly for a partly filled d shell, above all in the first row.", "CCSD(T)": "On restricted Hartree–Fock orbitals, in x2c-TZVPPall, plus MP2's change on going to x2c-QZVPPall with added diffuse functions. Hf to Hg instead have cc-pwCVTZ-PP and cc-pwCVQZ-PP, with core potentials. The valence is correlated, with any shells just under it, and the rest is frozen. It isn't extrapolated to a complete basis.", "thermal_terms": "An ideal gas at 1 bar, of rigid rotors with PBE0-D3(BJ)'s unscaled harmonic vibrations. The entropy of modes under about 100 cm⁻¹ is damped by Grimme's formula. Only one conformer counts, so entropies and free energies of floppy molecules are rough. All the methods share these terms, and the spin–orbit shift.", "charges_and_bond_orders": "Intrinsic charges and spin populations come from the DFT code's own form of intrinsic atomic orbitals, and bond orders are Wiberg–Mayer indices in similar orbitals.", "spin_orbit_coupling": "Its shift is that of self-consistent two-component PBE0, in a triple-zeta basis with spin–orbit core potentials on heavy atoms. A light degenerate radical has its first-order lowering instead, and a free F, Cl or Br atom has its hydride's shift plus that lowering (an atom's from the DFT code's built-in PBE atom)."}, "check_against_measurements": "This reaction counts as unchecked, as the check had too few cases like it. On 30 measured exchange enthalpies (nearly all the mean, per ligand, of replacing all of a centre's halides, methyls or hydrides with HF or water), ωB97M-V is off by a mean of 5 kJ/mol (11%), and passes the marks that were set beforehand.", "check_of_the_search": "Of 139 random reactions that were searched again, with 2.5 times the effort and other random starts, 0 of 263 species and 2 of 32 saddles came out over 4 kJ/mol lower. The largest fall in a barrier was 41 kJ/mol (13%). The reaction enthalpies moved by a mean of 0.1 kJ/mol (0.04%). That leaves out 1 whose repeat hadn't ended.", "products_less_reactants": {"enthalpy_at_298_K_kJ_per_mol": {"ωB97M-V": 154.2, "PBE0-D3(BJ)": 148.4, "r²SCAN-D4": 151.1, "ωB97M(2)": 173.9, "CCSD(T)": 164.6}, "agreement": "The 5 values agree on its sign. They span 25 kJ/mol, or 17% of ωB97M-V's.", "its_parts_kJ_per_mol": {"ωB97M-V electronic energy": 146.2, "spin–orbit shift": -3.4, "PBE0-D3(BJ) zero-point energy": 18.6, "heating to 298 K": -7.2}, "PBE0-D3(BJ)_entropy_at_298_K_J_per_mol_K": 87, "ωB97M-V_Gibbs_energy_at_1_bar_kJ_per_mol": {"298 K": 128, "500 K": 108, "700 K": 89}, "D3(BJ)_dispersion's_part_of_PBE0's_value_kJ_per_mol": 28.5}, "barrier": {"path": "One step, in the reactant's spin, in which one molecule of the co-reactant binds to the centre, and passes a hydrogen to the leaving ligand's donor atom. No other mechanism was searched, and one may be faster. Oxidative addition followed by reductive elimination, a common path on a centre with d electrons to spare, wasn't searched.", "search": "It's the lowest found in 40 tries with the learned potential OrbMol-v2, refined in PBE0-D3(BJ). Only the potential's own saddle, which lies close by, was followed downhill to both sides.", "check_against_measurements": "This kind of step is unchecked, as the check had no such case. A check on 9 measured activation energies (of β-hydride elimination from alkyls of B, Al and Ga, and of the decay of SiH4, Si2H6 and GeH4) missed its marks, as only 5 gave a saddle in PBE0. With ωB97M-V added for such saddles, 9 of the same cases give one, and ωB97M-V is off by a mean of 10 kJ/mol (6.3%), and most on Si2H6, whose saddle lies under its products. Its changes between like molecules are 83% off, and too few are clear for a verdict.", "notes": ["In enthalpy the saddle lies below the separate products, so parting those takes more than this barrier."], "from_the_separate_reactants_to_the_saddle_without_tunnelling": {"enthalpy_at_298_K_kJ_per_mol": {"ωB97M-V": 52.4, "PBE0-D3(BJ)": 39.0, "r²SCAN-D4": 43.9, "ωB97M(2)": 53.7}, "agreement": "The 4 values agree on its sign. They span 15 kJ/mol, or 28% of ωB97M-V's.", "its_parts_kJ_per_mol": {"ωB97M-V electronic energy": 49.6, "spin–orbit shift": -0.6, "PBE0-D3(BJ) zero-point energy": 12.2, "heating to 298 K": -8.7}, "PBE0-D3(BJ)_entropy_at_298_K_J_per_mol_K": -128, "ωB97M-V_Gibbs_energy_at_1_bar_kJ_per_mol": {"298 K": 90, "500 K": 117, "700 K": 144}, "D3(BJ)_dispersion's_part_of_PBE0's_value_kJ_per_mol": -9.9}, "saddle_in_PBE0-D3(BJ)": {"imaginary_wavenumber_cm⁻¹": 1170, "breaking": [{"bond": "H–H", "length_Å": 1.1, "order": 0.35}, {"bond": "Ir–N", "length_Å": 2.259, "order": 0.25}], "forming": [{"bond": "N–H", "length_Å": 1.33, "order": 0.38}, {"bond": "Ir–H", "length_Å": 1.728, "order": 0.32}], "moving_hydrogen's_intrinsic_charge_e": 0.19, "centre's_intrinsic_charge_e": 0.66, "atoms_Å": "Ir 0.000 0.000 0.000; C -2.441 -0.062 3.018; C -1.005 -0.520 3.224; C -0.140 0.608 3.754; N -0.439 -0.993 1.980; C -0.711 -2.178 1.386; C -1.175 -3.369 2.153; N -0.457 -2.092 0.119; C -0.400 -3.187 -0.820; C -1.474 -3.008 -1.882; C 0.987 -3.246 -1.440; H -2.463 0.748 2.287; H -3.066 -0.872 2.636; H -2.876 0.294 3.954; H -0.992 -1.338 3.957; H -0.092 1.413 3.017; H -0.554 1.008 4.680; H 0.878 0.266 3.949; H -2.062 -3.119 2.738; H -0.402 -3.692 2.855; H -1.424 -4.202 1.500; H -0.583 -4.132 -0.297; H -1.313 -2.073 -2.422; H -2.467 -2.971 -1.432; H -1.446 -3.830 -2.600; H 1.213 -2.294 -1.924; H 1.747 -3.419 -0.677; H 1.045 -4.046 -2.181; C -2.217 1.988 -0.559; C -1.105 2.785 0.132; C 0.229 2.091 -0.038; C 0.585 1.516 -1.307; C -0.452 0.737 -1.895; C -1.668 0.698 -1.130; H -3.016 1.752 0.149; H -2.683 2.583 -1.353; H -1.313 2.882 1.201; H -1.053 3.808 -0.260; H 1.049 2.537 0.519; H 1.581 1.538 -1.729; H -0.269 0.150 -2.787; H -2.416 -0.013 -1.466; H 1.507 -0.322 0.782; H 0.750 -0.609 1.526"}}, "rates": {"method": "Transition-state theory for this one path, with no tunnelling or recrossing, for a free precursor molecule in 100 Pa of the co-reactant. It's capped where the step or its reverse would outrun the collisions of hard spheres 5 Å across. Oxidative addition followed by reductive elimination, a common path on a centre with d electrons to spare, wasn't searched. It's the forward rate alone, in the high-pressure limit, so a small molecule at a reactor's pressure can be far slower, and a surface far faster. The rates aren't checked against measurements, and an error of 10 kJ/mol changes one 8-fold at 300 °C. The methods share their entropies, whose error can be tenfold too, and isn't in the spread.", "200 °C": {"log10_of_the_rate_per_s": {"ωB97M-V": -5.6, "PBE0-D3(BJ)": -5.0, "r²SCAN-D4": -5.3, "ωB97M(2)": -7.8}, "spread_across_methods_in_powers_of_ten": 2.8, "in_ωB97M-V": {"set_by": "the products' parting", "ΔH_kJ_per_mol": 150, "log10_of_the_prefactor_of_exp(−ΔH/RT)_per_s": 11.0}}, "300 °C": {"log10_of_the_rate_per_s": {"ωB97M-V": -2.7, "PBE0-D3(BJ)": -2.1, "r²SCAN-D4": -2.4, "ωB97M(2)": -4.5}, "spread_across_methods_in_powers_of_ten": 2.3, "in_ωB97M-V": {"set_by": "the products' parting", "ΔH_kJ_per_mol": 149, "log10_of_the_prefactor_of_exp(−ΔH/RT)_per_s": 10.9}}, "400 °C": {"log10_of_the_rate_per_s": {"ωB97M-V": -0.7, "PBE0-D3(BJ)": -0.1, "r²SCAN-D4": -0.3, "ωB97M(2)": -2.1}, "spread_across_methods_in_powers_of_ten": 2.0, "in_ωB97M-V": {"set_by": "the saddle", "ΔH_kJ_per_mol": 47, "log10_of_the_prefactor_of_exp(−ΔH/RT)_per_s": 3.0}}}, "species": [{"species": "Ir(iPr-amd)(chd)", "name": "(1,3-cyclohexadiene)(N,N'-diisopropylacetamidinato)iridium", "formula": "C14H25IrN2", "spin": "singlet", "spins_tried": ["singlet", "triplet"], "starts_relaxed": {"by the learned potential": 58, "by DFT, until clearly higher": 5}, "in_PBE0-D3(BJ)": {"bonds_to_the_centre": [{"ligand": "iPr-amd", "count": 1, "binds": "by 2 of its 2 possible donor atoms", "distances_Å": {"Ir–N": [2.07, 2.079]}, "sum_of_those_bonds'_orders": 0.89, "ligand's_intrinsic_charge_e": -0.31}, {"ligand": "chd", "count": 1, "binds": "by 4 of its 4 possible donor atoms", "distances_Å": {"Ir–C": [2.077, 2.081, 2.117, 2.123]}, "sum_of_those_bonds'_orders": 2.14, "ligand's_intrinsic_charge_e": -0.28}], "angles_degrees": {"N–Ir–N": [63], "N–Ir–chd": [148, 149]}, "centre's_charge_e": {"intrinsic": 0.59, "Bader": 0.66}, "dipole_moment_D": 2.2, "highest_filled_level_eV": -5.12, "orbital_gap_eV": 4.31, "zero_point_energy_kJ_per_mol": 970.5, "entropy_at_298_K_J_per_mol_K": 596, "strongest_harmonic_infrared_bands_[cm⁻¹,km/mol]": [[1554, 296], [1581, 160], [3015, 110], [3034, 98], [3132, 159]], "atoms_Å": "Ir 0.000 0.000 0.000; C -1.894 0.122 3.237; C -0.523 -0.542 3.182; C 0.558 0.382 3.717; N -0.189 -0.934 1.837; C -0.477 -2.109 1.293; C -1.031 -3.274 2.045; N -0.216 -2.067 -0.002; C -0.512 -3.090 -0.970; C -1.915 -2.916 -1.538; C 0.539 -3.058 -2.066; H -1.904 1.000 2.588; H -2.674 -0.557 2.887; H -2.141 0.436 4.253; H -0.549 -1.437 3.817; H 0.636 1.267 3.084; H 0.331 0.704 4.735; H 1.527 -0.118 3.714; H -2.035 -3.044 2.406; H -0.410 -3.488 2.916; H -1.083 -4.165 1.425; H -0.455 -4.073 -0.485; H -2.011 -1.926 -1.987; H -2.668 -2.998 -0.751; H -2.130 -3.668 -2.301; H 0.535 -2.083 -2.559; H 1.534 -3.217 -1.650; H 0.344 -3.826 -2.817; C -1.713 1.607 -1.810; C -1.641 2.423 -0.513; C -0.407 2.065 0.278; C 0.846 1.864 -0.350; C 0.785 1.109 -1.576; C -0.520 0.689 -1.933; H -2.622 1.001 -1.827; H -1.764 2.263 -2.686; H -2.522 2.233 0.105; H -1.642 3.499 -0.725; H -0.374 2.467 1.287; H 1.795 2.111 0.109; H 1.684 0.771 -2.074; H -0.583 -0.037 -2.739"}}, {"species": "H2", "name": "hydrogen", "formula": "H2", "smiles": "[H][H]", "spin": "singlet"}, {"species": "IrH(chd)", "name": "(1,3-cyclohexadiene)hydridoiridium", "formula": "C6H9Ir", "spin": "singlet", "spins_tried": ["singlet", "triplet"], "starts_relaxed": {"by the learned potential": 46, "by DFT, until clearly higher": 5}, "in_PBE0-D3(BJ)": {"bonds_to_the_centre": [{"ligand": "H", "count": 1, "distances_Å": {"Ir–H": 1.642}, "bond_order": 0.72, "relaxed_force_constant_N_per_m": 238, "ligand's_intrinsic_charge_e": -0.32}, {"ligand": "chd", "count": 1, "binds": "by 4 of its 4 possible donor atoms", "distances_Å": {"Ir–C": [2.035, 2.035, 2.161, 2.162]}, "sum_of_those_bonds'_orders": 2.39, "ligand's_intrinsic_charge_e": -0.08}], "angles_degrees": {"H–Ir–chd": [149]}, "centre's_charge_e": {"intrinsic": 0.4, "Bader": 0.36}, "dipole_moment_D": 2.41, "highest_filled_level_eV": -6.13, "orbital_gap_eV": 4.35, "zero_point_energy_kJ_per_mol": 346.0, "entropy_at_298_K_J_per_mol_K": 347, "strongest_harmonic_infrared_bands_[cm⁻¹,km/mol]": [[317, 31], [543, 72], [870, 42], [2072, 233], [3042, 56]], "atoms_Å": "Ir 0.000 0.000 0.000; H -1.066 -0.599 -1.096; C 2.609 -0.912 -0.908; C 2.438 0.489 -1.509; C 1.435 1.269 -0.688; C 1.570 1.278 0.759; C 1.723 0.003 1.304; C 1.716 -1.051 0.305; H 2.330 -1.676 -1.636; H 3.649 -1.109 -0.624; H 3.388 1.035 -1.546; H 2.071 0.422 -2.534; H 1.091 2.196 -1.139; H 1.387 2.148 1.377; H 1.667 -0.176 2.371; H 1.606 -2.065 0.683"}}, {"species": "HiPr-amd", "name": "N,N'-diisopropylacetamidine", "formula": "C8H18N2", "smiles": "CC(=NC(C)C)NC(C)C", "spin": "singlet"}], "run_times": ["search over shapes, conformers and spins, with the learned potential OrbMol-v2, 4 runs (2 to 42 atoms): 10 to 567 s each on 4 vCPUs (AMD EPYC).", "PBE0-D3(BJ) relaxations and vibrations, in the DFT code, 2 runs (28 to 42 atoms): 95 to 1,354 s each on 16 vCPUs (AMD EPYC).", "single points in four functionals, with PBE0's charges and bond orders, in the DFT code, 3 runs (28 to 44 atoms): 60 to 638 s each on 16 vCPUs (AMD EPYC).", "PBE0-D3(BJ) relaxations and vibrations, in the DFT code (2 atoms): 3 s on 4 vCPUs (AMD EPYC).", "single points in four functionals, with PBE0's charges and bond orders, in the DFT code (2 atoms): 10 s on 4 vCPUs (AMD EPYC).", "PBE0-D3(BJ) relaxations and vibrations, in the DFT code (16 atoms): 534 s on 8 vCPUs (AMD EPYC).", "single points in four functionals, with PBE0's charges and bond orders, in the DFT code (16 atoms): 381 s on 8 vCPUs (AMD EPYC).", "PBE0 single points without and with spin–orbit coupling, in the DFT code, 2 runs (42 to 44 atoms): 40 to 55 s each on 16 vCPUs (AMD EPYC).", "CCSD(T) in a triple-zeta basis, and MP2 in a quadruple-zeta one, in the DFT code, 2 runs (28 to 42 atoms): 29 to 285 s each on one H200.", "PBE0 single points without and with spin–orbit coupling, in the DFT code (2 atoms): 3 s on 4 vCPUs (AMD EPYC).", "CCSD(T) in a triple-zeta basis, and MP2 in a quadruple-zeta one, in the DFT code (2 atoms): 3 s on 4 vCPUs (AMD EPYC).", "PBE0 single points without and with spin–orbit coupling, in the DFT code, 2 runs (16 to 28 atoms): 14 s each on 8 vCPUs (AMD EPYC).", "CCSD(T) in a triple-zeta basis, and MP2 in a quadruple-zeta one, in the DFT code (16 atoms): 280 s on 16 vCPUs (AMD EPYC).", "search for the saddle point, with the learned potential OrbMol-v2 (44 atoms): 1,481 s on 4 vCPUs (AMD EPYC).", "PBE0-D3(BJ) saddle search and vibrations, in the DFT code (44 atoms): 585 s on 16 vCPUs (AMD EPYC)."]}